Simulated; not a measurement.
{"formula": "NaI", "space_group": "Fm-3m", "property": "sound speeds, the Debye temperature, and rough estimates of the thermal conductivity", "method": {"name": "Christoffel's equation for sound, starting from the crystal as relaxed in BEEF-vdW", "program": "VASP 6.6.1", "run_in": "BEEF-vdW", "by_quantity": ["Debye temperature, longitudinal speed of sound, transverse speed of sound: BEEF-vdW, from the elastic constants"], "in_general": "The elastic constants, from strained cells in the ground state's own method, give the speeds and the Debye temperature. Cahill's model gives the conductivity of a glass, and Slack's formula a rough one for the crystal, with no scattering calculated and the anharmonicity guessed from Poisson's ratio. In our test on 51 measured crystals, with r²SCAN's elastic constants, Slack's was typically off by a factor of 2.6, either way. The ground state's own program gives the stresses. Our own scripts fit the elastic constants to them, and apply the published formulas."}, "values": {"longitudinal_sound_speed_of_a_polycrystal_in_km/s": 2.84, "shear_sound_speed_of_a_polycrystal_in_km/s": 1.64, "Debye_mean_of_the_sound_speeds_in_km/s": 1.81, "highest_sound_speed_in_any_direction_in_km/s": 3.02, "lowest_sound_speed_in_any_direction_in_km/s": 1.5, "acoustic_impedance_of_a_polycrystal_in_MRayl": 10.1, "Debye_temperature_from_the_elastic_constants_in_K": 165, "least_lattice_thermal_conductivity_at_300_K_by_Cahill's_model_in_W/(m_K)": 0.31, "lattice_thermal_conductivity_at_300_K_by_Slack's_formula_in_W/(m_K)": 3.3}, "structure": {"cell": {"a": 6.537}, "sites": [["Na", "4a", 0, 0, 0], ["I", "4b", 0.5, 0.5, 0.5]], "relaxed_in": "BEEF-vdW", "starting_structure": "a measured one from the Crystallography Open Database"}, "notes_on_the_results": {"notes": ["Sound, from the elastic constants by VASP's BEEF-vdW: in a polycrystal 2.84 km/s lengthwise and 1.64 in shear, from a bulk modulus of 16.0 GPa, a shear modulus of 9.6 GPa and a density of 3.56 g/cm³. Its acoustic impedance is 10.1 MRayl.", "The three waves' speeds in km/s are 3.02, 1.50 and 1.50 along a. Over all directions they range from 1.50 to 3.02.", "Debye temperature: 165 K, from a mean speed of 1.81 km/s, which is over the single crystal's directions and weights the slowest waves most.", "Cahill's model gives 0.31 W/(m K) at 300 K for the conductivity that its lattice would have as a glass, which is roughly the least that it could have.", "Slack's formula gives 3.3 W/(m K) at 300 K, for 2 atoms in the primitive cell and a Grüneisen parameter of 1.50, which is only guessed from Poisson's ratio, 0.25. No scattering of phonons was calculated."]}, "run_times": {"this_calculation": ["The learned potential PET-OMat, finite-difference Hessian to precondition DFT's relaxation, 2 runs (2 atoms): 1 s each on 4 vCPUs (AMD EPYC).", "VASP, BEEF-vdW relaxation in a fixed cell for the elastic constants, 2 runs (2 atoms, 7×7×7 k-mesh, 1 step): 14 to 15 s each on 16 vCPUs (AMD EPYC).", "Together these used 7.9 vCPU-minutes."]}}